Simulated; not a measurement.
{"formula": "SrMoO4", "space_group": "Cmcm", "property": "Seebeck coefficient against doping and temperature", "of": {"carriers": "electrons"}, "method": {"name": "Boltzmann equation at a constant relaxation time, on HSE06's bands with spin–orbit coupling, as our own script fitted them to its levels and r²SCAN's", "program": "The DFT code and BoltzTraP2 26.3.1", "known_error": "In our only tests with gaps over 1 eV in r²SCAN, on three oxides and TiCoSb, whose gaps reach 2.2 eV, it fell short of all 14 measured coefficients, typically by a third."}, "notes": ["BoltzTraP2 interpolated the bands from 116 k-points that symmetry leaves distinct, and misses further points near the edges by about 3 meV.", "Each mass is that of one parabolic band with as many electrons and the same conductivity or Seebeck coefficient.", "The values without an axis are for grains of all orientations side by side.", "While one sign of carrier conducts, the coefficient depends on how the relaxation time changes with energy, and not on its length. The second set of values has scattering in proportion to the density of states, which in doped crystals missed measurements by more, nearly always falling short, and sometimes had the wrong sign.", "The highest power factor is sought among the dopings of 10¹⁷ to 10²¹ per cm³ that give the coefficient the carriers' own sign, and leave the Fermi level within 0.5 eV of the gap.", "Doping only moves the Fermi level in the static crystal's bands, which is crude at 10²¹ per cm³. Phonon drag and polarons are left out, and whether the crystal can be so doped or so heated isn't calculated.", "The remaining notes are on the crystal's structure and ground state.", "In a wide-gap oxide of Ti, V, Nb, Ta, Mo or W, the gap in r²SCAN is typically 0 to 15% below the measured edge of absorption, by our tests."], "values": {"net_doping_per_cm3": [1e+18, 1e+19, 1e+20, 1e+21], "seebeck_coefficient_microvolt_per_K": {"300 K": [-547, -350, -166, -48], "600 K": [-639, -441, -248, -89], "900 K": [-696, -498, -302, -129]}, "seebeck_coefficient_with_scattering_by_density_of_states_microvolt_per_K": {"300 K": [-494, -298, -122, -20], "600 K": [-583, -385, -194, -39], "900 K": [-636, -438, -242, -67]}, "seebeck_coefficient_by_axis_microvolt_per_K": {"a": {"300 K": [-547, -350, -166, -49], "600 K": [-640, -442, -250, -94], "900 K": [-700, -502, -307, -136]}, "b": {"300 K": [-547, -351, -167, -49], "600 K": [-642, -444, -251, -96], "900 K": [-702, -504, -309, -138]}, "c": {"300 K": [-546, -350, -165, -46], "600 K": [-635, -437, -243, -77], "900 K": [-686, -488, -292, -113]}}, "conductivity_over_relaxation_time_1e18_per_ohm_m_s": {"300 K": [0.018, 0.18, 1.7, 14], "600 K": [0.016, 0.16, 1.6, 13], "900 K": [0.014, 0.14, 1.3, 11]}, "conductivity_over_relaxation_time_by_axis_1e18_per_ohm_m_s": {"a": {"300 K": [0.015, 0.15, 1.5, 12], "600 K": [0.014, 0.14, 1.4, 11], "900 K": [0.012, 0.12, 1.2, 9.5]}, "b": {"300 K": [0.018, 0.18, 1.8, 15], "600 K": [0.017, 0.17, 1.7, 14], "900 K": [0.015, 0.14, 1.4, 12]}, "c": {"300 K": [0.02, 0.2, 1.9, 16], "600 K": [0.018, 0.18, 1.7, 14], "900 K": [0.014, 0.14, 1.4, 11]}}, "fermi_level_above_the_conduction_band_bottom_eV": {"300 K": [-0.1, -0.04, 0.04, 0.21], "600 K": [-0.26, -0.14, -0.01, 0.19], "900 K": [-0.44, -0.26, -0.08, 0.15]}, "conductivity_mass_in_electron_masses": {"300 K": [1.6, 1.6, 1.6, 2.0], "600 K": [1.7, 1.7, 1.8, 2.1], "900 K": [2.1, 2.1, 2.1, 2.6]}, "seebeck_mass_in_electron_masses": {"300 K": [1.5, 1.5, 1.5, 1.6], "600 K": [1.5, 1.5, 1.5, 1.6], "900 K": [1.6, 1.6, 1.6, 1.6]}, "highest_power_factor_over_relaxation_time_1e10_W_per_m_K2_s": {"300 K": 4.9, "600 K": 12, "900 K": 19}, "doping_at_that_power_factor_per_cm3": {"300 K": 2e+20, "600 K": 4e+20, "900 K": 6e+20}, "seebeck_coefficient_at_that_power_factor_microvolt_per_K": {"300 K": -137, "600 K": -147, "900 K": -165}, "gap_of_these_bands_eV": 5.45}, "structure": {"cell": {"a": 7.632, "b": 6.79, "c": 7.669}, "sites": [["Sr", "4c", 0, 0.1236, 0.25], ["Mo", "4c", 0, 0.6313, 0.25], ["O", "8f", 0, 0.2106, 0.5669], ["O", "8g", 0.1847, 0.474, 0.25]], "relaxed_in": "r²SCAN", "starting_structure": "a calculated one from the Open Quantum Materials Database"}, "ground_state": {"method": "r²SCAN", "program": "dft", "energy_above_hull_meV_per_atom": 64, "magnetic_order": "none"}, "notes_on_the_results": {"notes": ["The bands are r²SCAN's, corrected by a fit to HSE06's own levels at 42 k-points. Near the edges the fit misses a point that is left out of it by about 2 meV, on average.", "The bands have a gap of 5.45 eV, against a gap of 4.38 eV in r²SCAN with spin–orbit coupling.", "Within 0.3 eV of their bottom, the conduction bands have minima at the zone-boundary point k = (1, 0, 0) (one valley). Here k is in the reciprocal axes of the conventional cell. Valleys with a barrier of under 15 meV between them count as one.", "The remaining notes are on the crystal's structure and ground state.", "The crystal lies 64 meV per atom above another structure of this formula, one from the Materials Project in space group I4_1/a."]}, "run_times": {"this_property": ["r²SCAN+SOC single point with band energies, 4 runs (12 atoms, 63 k-points): from 9 s (bands at 12 k-points) to 19 s (bands at 74 k-points) on 16 vCPUs (AMD EPYC), summing to 58 s.", "Gaussian-process model of a hybrid's correction to the bands, 3 runs: 1 to 2 s each on 4 vCPUs (AMD EPYC), summing to 5 s.", "HSE06+SOC single point with band energies, 2 runs (12 atoms, 32 k-points, light settings): 56 s (bands at 12 k-points) and 88 s (bands at 18 k-points) on 16 vCPUs (AMD EPYC).", "BoltzTraP2, band interpolation and Boltzmann transport (12 atoms, 15 bands, 116 irreducible k-points): 6 s on 4 vCPUs (AMD EPYC).", "BoltzTraP2, band interpolation and search for valleys (12 atoms, 15 bands, 116 irreducible k-points): 2 s on 4 vCPUs (AMD EPYC).", "Together these used 55 vCPU-minutes."]}}